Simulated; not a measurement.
{"title": "Selective deposition: binding and first reactions of WF₆ [tungsten hexafluoride] on amorphous Al₂O₃ with 7.2 OH per nm²", "notation": "A star marks what is bound to the surface.", "series": [{"series": "Selective deposition: WF₆ [tungsten hexafluoride] on each surface", "what_changes": "the surface"}, {"series": "Selective deposition: each precursor on amorphous Al₂O₃ with 7.2 OH per nm²", "what_changes": "the precursor"}], "method": {"slab": "The slab was cut from a glass that the learned potential PET-MAD-S 1.6 quenched from the melt, and that r²SCAN+rVV10 relaxed to zero stress. Its lower part is held, and carries three split water molecules. That potential placed the water, and annealed the slab, and r²SCAN+rVV10 then chose among several forms. For this record DFT relaxed all but the 52 held atoms of the slab's 111 (Al₃₆H₁₄O₆₁), in a periodic cell of 10.36 by 10.70 Å at 90° (1.11 nm²) that is 30 Å high.", "dft": "Plane-wave PAW DFT, with a cutoff of 570 eV (around which the plane waves fade out), the Γ point alone, Gaussian smearing of 0.01 eV and a dipole correction. Each gas is one molecule in a box, at the same cutoff. Structures were converged on r²SCAN+rVV10's own forces, to 0.03 eV/Å unless a doubt says otherwise, by our optimiser, in which a learned potential only chooses the next point. Each energy is then a single point with a search for lower electronic states, magnetic ones included. The values in HSE06-D3(BJ), optB88-vdW, rev-vdW-DF2 and ωB97M-V are such single points on r²SCAN+rVV10's structures, and not those methods' own minima or saddles.", "search_for_poses": "Poses of the whole molecule were proposed by the learned potential PET-MAD-S 1.6.0 and another learned potential, from 240 starts and by brief heating. DFT relaxed 7 of the lowest. The bound state is the lowest that stayed whole, of those and of the reactions' own starts, and a lower one may exist.", "search_for_reactions": "The sorts of reaction were chosen by rule, from the molecule's groups and the face's sites. Each was searched with the potential PET-MAD (PET-MAD-S 1.6, learned from r²SCAN without spin), with D3(BJ) added, from many docked starts at a few sites of each kind and from the lowest poses, by climbing from half-made bonds and by driving them. A second search with a learned potential proposed further paths. DFT followed the likeliest paths of the likeliest sorts, going by their tops and by how firmly their products are held. A product is its own path's, and a lower one may lie at another site. A saddle has a negative curvature in DFT, and was followed down on both sides. No barrier was searched for between the gas, the bound state and a path's own start. A lower path, or another reaction altogether, may exist.", "warnings": "The optimiser's points go through the program's interface for dynamics, which can warn of a trajectory's energy whenever the search jumps to an unrelated structure. A real change of electronic state at a given structure shows against its single point, and is then listed as a doubt.", "states": "All of these are r²SCAN+rVV10's, unless a key names another method. An atom's number is its place in the cell, and a bonded neighbour is any atom within about 1.3 times the sum of the covalent radii, which at a saddle can be a mere contact. Energies count from the surface before the step, with any arriving gas far away. An imaginary wavenumber is from DFT's curvature along a direction that the optimiser's model gave, so its size is a lower limit. A slab's gap and edges are those of the whole thin slab at its k-points, surface states and underside included, so they aren't the material's own. Where a molecule has no bound empty level, its LUMO is a state of its box. The dipole is the whole cell's, and is positive where its positive end is on top. Lists of vibrations hold the other atoms still, and so can give a smaller imaginary one. Positions are those of the molecule and the atoms that hold it, with the vacuum along +z."}, "known_errors": ["This method's transition states missed our check against measurements: r²SCAN+rVV10 put 18 of 19, mostly of small molecules on silicon and metals, lower against the gas than experiments do, and was off by 0.38 eV on average (76% of their mean size, or 3.7 decades in a rate at 250 °C), and rev-vdW-DF2 by 0.30 eV (59%). A second check judged r²SCAN+rVV10's mean errors by pass marks that we fixed beforehand. Its measurements are mostly of small molecules, and its desorptions mostly of weakly bound ones, near 200 K. The 55 free-energy barriers to desorption from metals were 22% off, mostly too high, which passes, but is no better than guessing one value for all (rev-vdW-DF2 was 30% off, mostly too low, and misses). Without Au and Ag r²SCAN+rVV10's error is 32%, which would miss. The 31 on bare oxides and graphite were 18% off, which passes (rev-vdW-DF2 was 29% off, and misses). The 20 prefactors of desorption were 1.5 decades off, mostly too high, which only just passes, but is no better than guessing one value for all. The 16 free-energy barriers to a first reaction on metals were 26% off, mostly too low, which misses (rev-vdW-DF2 was 26% off, mostly too low, and misses). The 14 free-energy barriers to a layer's decomposition on metals were 51% off, mostly too high, which misses, and is no better than guessing one value for all (rev-vdW-DF2 was 50% off, and misses). The worst was four times too high, in a perfect layer that left its fragments no free site, and 3 more layers gave no value. The 10 chances that a precursor reacts at a collision were 4.2 decades off, too high in 8, which misses, and is no better than guessing one value for all (rev-vdW-DF2 was 4.0 decades off, too high in 8, and misses). About half of those references are our estimates from the dose that saturates a face, whereas the calculation is for its best site. The 12 chances that H₂ or CH₄ reacts at a collision with a metal were 1.6 decades off, too high in 12, which passes (rev-vdW-DF2 was 1.0 decades off, too high in 10, and passes). The 43 full layers' densities were 27% off, which misses. On metals the outcome was right for 42 of 43 molecules that react on heating, and 18 of 27 that leave whole, which misses. Another 5 of its slowest cases hadn't ended. No rate was checked for a precursor of Mo, Ru or Hf, on a native oxide, or for any precursor on a layer.", "In r²SCAN+rVV10, 39 bound states moved by 0.02 eV on average (1% of the binding), and by 0.2 eV at most. The tops of 34 fastest reactions moved by 0.11 eV (11% of the barrier): four were lower by 0.1 to 0.5 eV, and three were higher, the worst by 0.8 and 1.2 eV. Once a slower reaction's top fell by 0.5 eV, which made it the fastest. Both searches share their potentials and their rules for sites, so they can miss the same path.", "Outside the rates, energies are electronic ones, extrapolated to no smearing, with no zero-point, thermal or entropy terms and no spin–orbit coupling. They hold for this slab and coverage, and the slab's size wasn't varied for this case.", "The face is one ideal slab, without steps, defects or impurities other than any that its description names, and it carries one such molecule in each cell.", "These are calculated steps on ideal slabs, and no forecast of whether or where a film grows, even where the methods agree. A rule that we built on such steps called 22 of 50 published cases of selective deposition rightly (44%), where always saying “no selectivity” gets 25.", "The Al₂O₃ slab isn't in its lowest form. The values here count from the slab as it was prepared, unless they say otherwise."], "doubts": ["This is one patch of 1.1 nm² of one glass, whose sites differ from each other and from other patches'.", "Some of these results are doubtful; see the notes after them."], "binding": {"value": {"quantity": "adsorption energy, which is negative where it binds. With its sign turned it's the barrier to desorption, if none lies in the way of adsorption", "eV": {"r²SCAN+rVV10": -1.97, "HSE06-D3(BJ)": -1.86, "optB88-vdW": -1.66, "rev-vdW-DF2": -1.42, "ωB97M-V": -2.02}, "agreement": "The slab's 5 methods with dispersion agree on the sign, and span 0.60 eV, or 30% of r²SCAN+rVV10's value."}, "relaxed_poses_above_the_lowest_in_r²SCAN+rVV10_eV": "0.00, 0.23 (it reacted), 0.29 (it reacted), 0.54, 0.54, 0.72, 0.97. These are the relaxations' own energies, before any search for a lower magnetic state.", "held_by": "1 bond between its W and the face's O, 1 bond between its F and the face's Al and 4 hydrogen bonds between its F and the face's H", "shortest_distances_Å": {"its W to the face's O": 1.77, "its F to the face's Al": 1.92, "its F to the face's H": 1.41}, "its_most_stretched_bond": "W–F, by 14%", "states": {"the surface alone": {"bonded_neighbours_Å": {"Al63": "O66 1.78, O48 1.82, O79 1.82, O77 1.85, O52 1.96", "O106": "H107 0.96, Al75 1.71"}, "bader_charges_e": {"Al63": 2.6, "O106": -1.44}, "gap_eV": {"r²SCAN+rVV10": 4.59, "HSE06-D3(BJ)": 5.68}, "band_edges_from_the_vacuum_eV": {"r²SCAN+rVV10": {"highest_filled": -6.72, "lowest_empty": -2.14}, "HSE06-D3(BJ)": {"highest_filled": -7.6, "lowest_empty": -1.92}}, "dipole_e_Å": -0.24}, "the free molecule": {"bonded_neighbours_Å": {"W112": "F116 1.84, F113 1.84, F115 1.84, F114 1.84, F118 1.84, F117 1.84", "F113": "W112 1.84"}, "bader_charges_e": {"W112": 3.51, "F113": -0.58}, "homo_lumo_gap_eV": {"r²SCAN+rVV10": 5.94, "HSE06-D3(BJ)": 7.38}}, "the bound molecule": {"bonded_neighbours_Å": {"Al63": "O66 1.80, O79 1.82, O48 1.92, O77 1.92, O52 1.97, F113 1.92", "O106": "W112 1.77, Al75 1.90", "W112": "O106 1.77, F114 1.86, F118 1.88, F115 1.90, F116 1.94, F117 2.01, F113 2.09", "F113": "Al63 1.92, W112 2.09"}, "bader_charges_e": {"Al63": 2.62, "O106": -1.14, "W112": 3.39, "F113": -0.8, "sum over the atoms from the gas": -0.68}, "gap_eV": {"r²SCAN+rVV10": 3.52, "HSE06-D3(BJ)": 4.77}, "dipole_e_Å": -0.91}}, "vibrations": {"method": "r²SCAN+rVV10, harmonic, with imaginary wavenumbers written as negative", "moving_atoms": "H5F6O4W", "zero_point_energy_less_the_reactants_eV": 0.11, "wavenumbers_per_cm": [3742, 3682, 3468, 3448, 2636, 1296, 1114, 1080, 1030, 925, 902, 870, 850, 690, 681, 647, 641, 614, 611, 587, 582, 546, 522, 517, 484, 469, 443, 430, 418, 406, 385, 378, 361, 332, 317, 306, 274, 263, 254, 240, 209, 134, 116, 97, 91, 82, 64, 50]}, "positions_Å": "O48 9.76 1.32 12.19; O52 12.58 1.52 13.11; Al63 10.77 1.23 13.82; O66 11.31 -0.47 13.53; Al75 8.77 2.41 15.26; O77 9.14 0.72 14.70; O79 10.23 2.92 14.26; O106 9.76 2.17 16.86; W112 11.22 1.42 17.52; F113 11.71 1.28 15.49; F114 11.62 2.35 19.07; F115 13.03 0.83 17.51; F116 10.93 -0.40 16.90; F117 12.09 3.14 16.95; F118 10.23 0.55 18.86"}, "reactions": [{"sort": "exchange of its F with the face's O–H", "equation": "O–H* + WF₆ → O–WF₅* + HF", "outcome": "All the structures that it had calculated, on any proposed path, were then linked to their near neighbours. The top that is given is the highest structure on the lowest such chain from the whole molecule to a product of this sort, perhaps at another site. A gap in it was bridged by driving the bonds in DFT. That product lies at about -1.5 eV in r²SCAN+rVV10, and the one given on the surface is another form, the way to which wasn't searched for. Any doubts or notes on a saddle or a path are the first search's. The by-product was then taken away and the rest relaxed by DFT, with no saddle for its leaving searched for.", "doubts": ["Its top is the highest structure on the lowest way through all that DFT's search calculated, and may be no true saddle.", "Some of these results are doubtful; see the notes after them."], "values": [{"quantity": "barrier, from the bound molecule to the approximate top", "eV": {"r²SCAN+rVV10": 1.33, "HSE06-D3(BJ)": 1.29, "optB88-vdW": 1.16, "rev-vdW-DF2": 1.09, "ωB97M-V": 1.48}, "agreement": "The slab's 5 methods with dispersion span 0.39 eV, or 29% of r²SCAN+rVV10's value."}, {"quantity": "energy of the approximate top, from the reactants apart", "eV": {"r²SCAN+rVV10": -0.64, "HSE06-D3(BJ)": -0.57, "optB88-vdW": -0.5, "rev-vdW-DF2": -0.33, "ωB97M-V": -0.54}, "agreement": "The slab's 5 methods with dispersion agree on the sign, and span 0.31 eV, or 48% of r²SCAN+rVV10's value."}, {"quantity": "reaction energy with all the products on the surface, from the reactants apart", "eV": {"r²SCAN+rVV10": -1.79, "HSE06-D3(BJ)": -1.93, "optB88-vdW": -1.73, "rev-vdW-DF2": -1.54, "ωB97M-V": -1.82}, "agreement": "The slab's 5 methods with dispersion agree on the sign, and span 0.39 eV, or 22% of r²SCAN+rVV10's value."}, {"quantity": "reaction energy with the by-product in the gas, from the reactants apart", "eV": {"r²SCAN+rVV10": -1.24, "HSE06-D3(BJ)": -1.45, "optB88-vdW": -1.21, "rev-vdW-DF2": -1.05, "ωB97M-V": -1.34}, "agreement": "The slab's 5 methods with dispersion agree on the sign, and span 0.40 eV, or 32% of r²SCAN+rVV10's value."}, {"quantity": "desorption energy of the by-product, which includes the surface's relaxation afterwards, with no barrier searched for", "eV": {"r²SCAN+rVV10": 0.55, "HSE06-D3(BJ)": 0.48, "optB88-vdW": 0.52, "rev-vdW-DF2": 0.49, "ωB97M-V": 0.48}, "agreement": "The slab's 5 methods with dispersion agree on the sign, and span 0.07 eV, or 13% of r²SCAN+rVV10's value."}], "states": [{"state": "the approximate top", "lengths_Å": {"H107–F113": 1.05, "W112–O106": 1.91, "O106–H107": 1.32, "W112–F113": 2.26}, "bonded_neighbours_Å": {"O106": "Al75 1.82, W112 1.91", "H107": "F113 1.05", "W112": "F118 1.85, F116 1.85, F115 1.86, F114 1.88, F117 1.91, F113 2.26, O106 1.91", "F113": "H107 1.05, W112 2.26"}, "bader_charges_e": {"O106": -1.28, "H107": 0.7, "W112": 3.42, "F113": -0.71}, "gap_eV": {"r²SCAN+rVV10": 2.24, "HSE06-D3(BJ)": 3.45}, "dipole_e_Å": -0.61}, {"state": "the products together on the surface", "bonded_neighbours_Å": {"O106": "W112 1.78, Al75 1.82", "H107": "F113 0.95", "W112": "O106 1.78, F116 1.84, F118 1.85, F115 1.87, F114 1.88, F117 1.91", "F113": "H107 0.95"}, "bader_charges_e": {"O106": -1.17, "H107": 0.73, "W112": 3.41, "F113": -0.77}, "gap_eV": {"r²SCAN+rVV10": 2.5, "HSE06-D3(BJ)": 3.73}, "dipole_e_Å": -0.76}, {"state": "the product without its by-product", "bonded_neighbours_Å": {"O106": "W112 1.78, Al75 1.83", "W112": "O106 1.78, F116 1.84, F118 1.85, F115 1.88, F114 1.88, F117 1.91"}, "bader_charges_e": {"O106": -1.17, "W112": 3.41}, "gap_eV": {"r²SCAN+rVV10": 2.53, "HSE06-D3(BJ)": 3.77}, "dipole_e_Å": -0.59}], "vibrations_at_its_top": {"method": "r²SCAN+rVV10, harmonic, with imaginary wavenumbers written as negative", "moving_atoms": "H3F6O3W", "zero_point_energy_less_the_reactants_eV": 0.0, "wavenumbers_per_cm": [3743, 2770, 2060, 1340, 1028, 991, 950, 843, 785, 761, 708, 671, 651, 638, 634, 551, 499, 494, 459, 417, 404, 359, 354, 350, 306, 287, 280, 278, 215, 205, 145, 136, 92, 81, 73, 42, 34, 23, -349]}, "positions_Å": {"the approximate top": "Al75 9.18 2.49 15.64; O106 10.24 2.36 17.12; H107 9.93 2.52 18.39; W112 11.84 1.56 17.77; F113 10.36 2.27 19.32; F114 13.62 1.10 17.36; F115 10.98 -0.08 17.97; F116 12.49 1.19 19.45; F117 11.90 1.12 15.91; F118 12.49 3.29 17.92", "the product without its by-product": "Al75 9.14 2.49 15.64; O106 10.19 2.36 17.13; W112 11.66 1.65 17.81; F114 13.31 0.83 18.23; F115 10.90 -0.06 17.96; F116 11.29 1.93 19.59; F117 12.19 1.21 16.03; F118 12.61 3.24 17.74"}, "notes_on_the_results": {"doubts": ["By the path's start, O79–H108 parted too. The energies include that."]}}, {"sort": "scission of its W–F bond", "equation": "WF₆ → WF₅* + F*", "reacting_bonds": {"where_the_path's_search_began": "with the molecule's W brought to an OH bonded to one Al, and its F to an Al atom bonded to five O", "bonds_to_form": ["W112–O106", "F113–Al63"], "bonds_to_break": ["W112–F113"]}, "outcome": "One saddle was found on the path.", "doubts": ["Some of these results are doubtful; see the notes after them."], "values": [{"quantity": "barrier, from the bound molecule to the highest saddle", "eV": {"r²SCAN+rVV10": 0.51, "HSE06-D3(BJ)": 0.36, "optB88-vdW": 0.36, "rev-vdW-DF2": 0.32, "ωB97M-V": 0.47}, "agreement": "The slab's 5 methods with dispersion span 0.19 eV, or 37% of r²SCAN+rVV10's value."}, {"quantity": "energy of the highest saddle, from the reactants apart", "eV": {"r²SCAN+rVV10": -1.46, "HSE06-D3(BJ)": -1.5, "optB88-vdW": -1.3, "rev-vdW-DF2": -1.1, "ωB97M-V": -1.54}, "agreement": "The slab's 5 methods with dispersion agree on the sign, and span 0.44 eV, or 30% of r²SCAN+rVV10's value."}, {"quantity": "reaction energy with all the products on the surface, from the reactants apart", "eV": {"r²SCAN+rVV10": -1.61, "HSE06-D3(BJ)": -1.66, "optB88-vdW": -1.47, "rev-vdW-DF2": -1.28, "ωB97M-V": -1.69}, "agreement": "The slab's 5 methods with dispersion agree on the sign, and span 0.41 eV, or 25% of r²SCAN+rVV10's value."}], "states": [{"state": "the saddle", "is": "a saddle", "energy_eV": -1.46, "lengths_Å": {"W112–O106": 1.77, "F113–Al63": 1.85, "W112–F113": 3.06}, "angles_deg": {"F113–W112–O106": 70, "W112–F113–Al63": 124}, "imaginary_wavenumber_per_cm": 25, "bonded_neighbours_Å": {"Al63": "O66 1.81, O79 1.83, O77 1.94, O48 1.97, O52 1.98, F113 1.85", "O106": "W112 1.77, Al75 1.90", "W112": "O106 1.77, F115 1.85, F118 1.86, F114 1.88, F116 1.88, F117 1.92", "F113": "Al63 1.85"}, "bader_charges_e": {"Al63": 2.62, "O106": -1.15, "W112": 3.4, "F113": -0.87, "sum over the atoms from the gas": -0.66}, "gap_eV": {"r²SCAN+rVV10": 3.06, "HSE06-D3(BJ)": 4.28}, "dipole_e_Å": -0.87, "other_bonds_since_the_reactants": "O67–Al75, O69–H108 and O90–H107 formed, and Al54–O90, O74–Al83, O79–H108 and O106–H107 parted"}, {"state": "the path's end", "is": "a minimum", "energy_eV": -1.61, "lengths_Å": {"W112–O106": 1.76, "F113–Al63": 1.85, "W112–F113": 3.57}, "bonded_neighbours_Å": {"Al63": "O66 1.81, O79 1.83, O77 1.94, O52 1.98, O48 1.99, F113 1.85", "O106": "W112 1.76, Al75 1.90", "W112": "O106 1.76, F116 1.84, F115 1.85, F114 1.88, F117 1.90, F118 1.91", "F113": "Al63 1.85"}, "bader_charges_e": {"Al63": 2.62, "O106": -1.12, "W112": 3.4, "F113": -0.87, "sum over the atoms from the gas": -0.67}, "gap_eV": {"r²SCAN+rVV10": 2.67, "HSE06-D3(BJ)": 3.86}, "dipole_e_Å": -0.77, "other_bonds_since_the_reactants": "O67–Al75, O69–H108 and O90–H107 formed, and Al54–O90, O74–Al83, O79–H108 and O106–H107 parted"}], "notes_on_the_results": {"doubts": ["By the path's start, O79–H108 and O106–H107 parted too. The energies include that.", "At the saddle none of the step's own bonds is clearly forming or breaking: each is either well beyond a bond's length or little changed by the unstable mode, in which F114 moves most. So it's either a very loose saddle or that of another motion on the way, such as a group's turning. Values that rest on it are this path's, and a better path may lie lower."]}}], "other_sorts_that_were_searched": [{"sort": "a reaction in which the face's O–H bond parts", "equation": "WF₆ → WF₆(O)*, with what it took from the face in brackets", "outcome": "A proposed pose had this reaction, but DFT found no way to it from the gas."}], "rates": {"about": "Rates are by transition-state theory, from each named method's energies on r²SCAN+rVV10's structures, with a value for each temperature. The spread is the range of the methods' logarithms. rev-vdW-DF2 and optB88-vdW are close kin, so their agreement shows little. Gases are ideal, with their translation, rigid rotation, symmetry number and spin. Calculated vibrations are r²SCAN+rVV10's harmonic ones, of the whole molecule and of the surface's light atoms that it engages. A small imaginary one counts as real, and any under 50 cm⁻¹ is raised to that. Every site is taken to cover 0.2 nm², to match the calculated one, to ignore its neighbours and to trap each molecule that strikes it while it's empty. Desorption follows from that by detailed balance. “At once” marks a constant over kT/h, about 10¹³ s⁻¹, where this theory fails and no spread is given. A reaction's rate is how fast an unreacted site is converted for good, if that were its only reaction. A product can fall back until its by-product leaves, or until a further step uses it up, which is assumed to take a second. Only the time that a site spends unreacted is counted, so a rate can exceed that step's. The rate includes the wait for a molecule, so it can't exceed the collisions, and methods that all reach that limit may still differ on the barrier. Tunnelling, other conformers and a weakly bound molecule's free gliding are left out, so the spread isn't the whole error. These are single steps on an ideal face, and not rates of growth.", "celsius": [150, 250, 350, 450], "gas_pressure_Pa": 10, "log10_collisions_with_a_site_per_second": [4.2, 4.1, 4.1, 4.1], "the_whole_molecule": {"vibrations": "calculated", "entropy_of_adsorption_J_per_mol_K_at_250_C_and_1_bar": -204, "desorption": {"log10_prefactor_per_second_at_250_C": 18.6, "arrhenius_activation_energy_eV_at_250_C": {"r²SCAN+rVV10": 1.83, "rev-vdW-DF2": 1.29, "optB88-vdW": 1.52, "HSE06-D3(BJ)": 1.73, "ωB97M-V": 1.88}, "log10_rate_constant_per_second": {"r²SCAN+rVV10": [-3.2, 0.9, 3.8, 5.8], "rev-vdW-DF2": [3.3, 6.2, 8.2, 9.6], "optB88-vdW": [0.4, 3.9, 6.3, 7.9], "HSE06-D3(BJ)": [-2.0, 1.9, 4.6, 6.5], "ωB97M-V": [-3.9, 0.4, 3.3, 5.4], "spread": [7.2, 5.8, 4.9, 4.2]}}, "log10_share_of_sites_taken_if_it_did_not_react": {"r²SCAN+rVV10": [0.0, 0.0, -0.2, -1.7], "rev-vdW-DF2": [0.0, -2.1, -4.1, -5.5], "optB88-vdW": [0.0, -0.2, -2.2, -3.9], "HSE06-D3(BJ)": [0.0, 0.0, -0.6, -2.5], "ωB97M-V": [0.0, 0.0, -0.1, -1.4], "spread": [0.0, 2.1, 4.0, 4.1]}}, "reactions": [{"equation": "O–H* + WF₆ → O–WF₅* + HF", "note": "An approximate top stands in for its transition state, so its rate is rough.", "vibrations": "calculated", "over_its_transition_state_from_the_bound_molecule": {"log10_prefactor_per_second_at_250_C": 13.9, "arrhenius_activation_energy_eV_at_250_C": {"r²SCAN+rVV10": 1.25, "rev-vdW-DF2": 1.01, "optB88-vdW": 1.08, "HSE06-D3(BJ)": 1.22, "ωB97M-V": 1.4}, "log10_rate_constant_per_second": {"r²SCAN+rVV10": [-1.0, 1.8, 3.8, 5.2], "rev-vdW-DF2": [1.9, 4.2, 5.7, 6.9], "optB88-vdW": [1.0, 3.5, 5.2, 6.4], "HSE06-D3(BJ)": [-0.6, 2.2, 4.1, 5.4], "ωB97M-V": [-2.8, 0.4, 2.6, 4.1], "spread": [4.7, 3.8, 3.1, 2.8]}}, "log10_reverse_rate_constant_per_second": {"r²SCAN+rVV10": [-1.2, 1.2, 2.9, 4.1], "rev-vdW-DF2": [-1.9, 0.7, 2.4, 3.7], "optB88-vdW": [-2.2, 0.4, 2.2, 3.5], "HSE06-D3(BJ)": [-3.7, -0.8, 1.2, 2.7], "ωB97M-V": [-2.7, 0.0, 1.9, 3.3], "spread": [2.5, 2.0, 1.7, 1.4]}, "desorption_of_its_by_product": {"log10_prefactor_per_second_at_250_C": 15.3, "arrhenius_activation_energy_eV_at_250_C": {"r²SCAN+rVV10": 0.47, "rev-vdW-DF2": 0.41, "optB88-vdW": 0.44, "HSE06-D3(BJ)": 0.4, "ωB97M-V": 0.4}, "log10_rate_constant_per_second": {"r²SCAN+rVV10": [9.7, 10.8, 11.5, 12.0], "rev-vdW-DF2": [10.4, 11.3, 12.0, 12.4], "optB88-vdW": [10.0, 11.0, 11.7, 12.2], "HSE06-D3(BJ)": [10.5, 11.5, 12.1, 12.5], "ωB97M-V": [10.5, 11.4, 12.1, 12.5], "spread": [0.8, 0.7, 0.6, 0.5]}}, "log10_chance_that_a_colliding_molecule_reacts_before_it_leaves": {"r²SCAN+rVV10": [0.0, -0.1, -0.3, -0.7], "rev-vdW-DF2": [-1.4, -2.0, -2.4, -2.7], "optB88-vdW": [-0.1, -0.6, -1.1, -1.6], "HSE06-D3(BJ)": [0.0, -0.2, -0.6, -1.1], "ωB97M-V": [0.0, -0.3, -0.8, -1.3], "spread": [1.4, 1.9, 2.1, 2.0]}, "log10_rate_per_site_per_second_if_it_were_the_only_reaction": {"r²SCAN+rVV10": [-1.0, 1.8, 3.5, 3.3], "rev-vdW-DF2": [1.8, 2.1, 1.6, 1.3], "optB88-vdW": [1.0, 3.2, 3.0, 2.5], "HSE06-D3(BJ)": [-0.6, 2.2, 3.4, 2.9], "ωB97M-V": [-2.8, 0.4, 2.5, 2.7], "spread": [4.6, 2.8, 1.9, 2.0]}}, {"equation": "WF₆ → WF₅* + F*", "note": "By r²SCAN+rVV10 at 150 °C its product mostly falls back, so its rate rests on the assumed further step, and would be higher if that is quicker.", "vibrations": "calculated", "over_its_transition_state_from_the_bound_molecule": {"log10_prefactor_per_second_at_250_C": 13.5, "log10_rate_constant_per_second": {"r²SCAN+rVV10": [7.4, 8.6, 9.4, 10.0], "rev-vdW-DF2": [9.6, 10.4, 10.9, 11.2], "optB88-vdW": [9.2, 10.0, 10.6, 11.0], "HSE06-D3(BJ)": [9.2, 10.0, 10.6, 11.0], "ωB97M-V": [7.8, 8.9, 9.7, 10.2], "spread": [2.2, 1.8, 1.5, 1.2]}}, "log10_rate_per_site_per_second_if_it_were_the_only_reaction": {"r²SCAN+rVV10": [-2.8, -2.0, -1.6, -2.8], "rev-vdW-DF2": [-0.2, -2.0, -3.8, -5.1], "optB88-vdW": [-0.7, -0.5, -2.2, -3.7], "HSE06-D3(BJ)": [-0.9, -0.5, -0.8, -2.4], "ωB97M-V": [-2.4, -1.7, -1.3, -2.2], "spread": [2.6, 1.5, 3.0, 2.9]}}]}, "notes_on_the_results": {"doubts": ["2 of the face's protons moved to, or well towards, another atom under the bound molecule. The binding includes that, and no barrier to it was searched for."]}, "run_times": ["placing of the adsorbate's starts, by geometry alone: 3 s on 4 vCPUs (Intel Xeon).", "relaxations with a learned potential, and not DFT, 2 runs (118 atoms): 1 to 45 s each on one shared H100.", "anneals by molecular dynamics, and relaxations with a learned potential, and not DFT, 4 runs (116 to 118 atoms): 14 to 91 s each on one shared H100.", "search for poses with the learned potential PET-MAD-S 1.6.0 and D3 (118 atoms): 1,086 s on 16 vCPUs (AMD EPYC).", "r²SCAN+rVV10 relaxation, with the learned potential PET-MAD choosing the steps, 18 runs (111 to 118 atoms): 34 to 355 s each on 16 vCPUs (AMD EPYC, Intel Xeon).", "r²SCAN+rVV10 single point, with a search for lower electronic states, 20 runs (111 to 118 atoms): 39 to 184 s each on 16 vCPUs (AMD EPYC, Intel Xeon).", "r²SCAN+rVV10 relaxation of a molecule in the DFT code, with the learned potential PET-MAD choosing the steps, 2 runs (2 to 7 atoms): 17 to 23 s each on 8 vCPUs (AMD EPYC, Intel Xeon).", "r²SCAN+rVV10 single point of a molecule in the DFT code, with a search for lower electronic states, 2 runs (2 to 7 atoms): 28 to 30 s each on 8 vCPUs (AMD EPYC, Intel Xeon).", "search for the step's paths with the learned potential PET-MAD and D3(BJ), 2 runs (118 atoms): 4,492 to 9,214 s each on 32 vCPUs (AMD EPYC, Intel Xeon).", "first guesses at the step's saddles with the learned potential PET-MAD and D3(BJ), 2 runs (118 atoms): 371 to 388 s each on 16 vCPUs (AMD EPYC).", "searches for saddles and their ends with a learned potential, and not DFT, 6 runs (118 atoms): 35 to 318 s each on one shared H100.", "turning groups about their bonds, with no energies, 2 runs: 2 to 3 s each on 4 vCPUs (AMD EPYC).", "checks of the proposed structures with the learned potential PET-MAD and D3(BJ), 2 runs (118 atoms): 551 to 2,641 s each on 8 vCPUs (Intel Xeon).", "r²SCAN+rVV10 search for saddles and their ends in the DFT code, with the learned potential PET-MAD choosing the steps, 3 runs (118 atoms): 460 to 775 s each on 32 vCPUs (AMD EPYC, Intel Xeon).", "rev-vdW-DF2 single point of a molecule in the DFT code, with a search for lower electronic states, 2 runs (2 to 7 atoms): 27 to 32 s each on 8 vCPUs (Intel Xeon).", "optB88-vdW single point of a molecule in the DFT code, with a search for lower electronic states, 2 runs (2 to 7 atoms): 28 to 31 s each on 8 vCPUs (Intel Xeon).", "HSE06-D3(BJ) single point of a molecule in the DFT code, with a search for lower electronic states (7 atoms): 13 s on one H200.", "ωB97M-V single point of a molecule in the DFT code, with a search for lower electronic states (7 atoms): 12 s on one H200.", "rev-vdW-DF2 single point, with a search for lower electronic states, 6 runs (111 to 118 atoms): 30 to 73 s each on 16 vCPUs (AMD EPYC, Intel Xeon).", "optB88-vdW single point, with a search for lower electronic states, 6 runs (111 to 118 atoms): 39 to 66 s each on 16 vCPUs (AMD EPYC, Intel Xeon).", "HSE06-D3(BJ) single point, with a search for lower electronic states (111 atoms): 13 s on one H200.", "ωB97M-V single point, with a search for lower electronic states (111 atoms): 20 s on one H100.", "rev-vdW-DF2 single points on 3 structures in the DFT code, with a search for lower electronic states (118 atoms): 169 s on 16 vCPUs (Intel Xeon).", "optB88-vdW single points on 3 structures in the DFT code, with a search for lower electronic states (118 atoms): 113 s on 16 vCPUs (AMD EPYC).", "HSE06-D3(BJ) single points on 3 structures in the DFT code, with a search for lower electronic states (118 atoms): 446 s on 16 vCPUs (AMD EPYC).", "ωB97M-V single points on 3 structures in the DFT code, with a search for lower electronic states (118 atoms): 1,618 s on 16 vCPUs (AMD EPYC).", "HSE06-D3(BJ) single point of a molecule in the DFT code, with a search for lower electronic states (2 atoms): 27 s on 8 vCPUs (Intel Xeon).", "ωB97M-V single point of a molecule in the DFT code, with a search for lower electronic states (2 atoms): 69 s on 8 vCPUs (Intel Xeon).", "rev-vdW-DF2 single points on 4 structures in the DFT code, with a search for lower electronic states (118 atoms): 144 s on 16 vCPUs (AMD EPYC).", "optB88-vdW single points on 4 structures in the DFT code, with a search for lower electronic states (118 atoms): 240 s on 16 vCPUs (Intel Xeon).", "HSE06-D3(BJ) single points on 4 structures in the DFT code, with a search for lower electronic states (118 atoms): 1,210 s on 16 vCPUs (AMD EPYC).", "ωB97M-V single points on 4 structures in the DFT code, with a search for lower electronic states (118 atoms): 2,455 s on 16 vCPUs (AMD EPYC).", "HSE06-D3(BJ) single point, with a search for lower electronic states, 5 runs (116 to 118 atoms): 148 to 606 s each on 16 vCPUs (AMD EPYC, Intel Xeon).", "ωB97M-V single point, with a search for lower electronic states, 5 runs (116 to 118 atoms): 369 to 717 s each on 16 vCPUs (AMD EPYC, Intel Xeon).", "r²SCAN+rVV10 force constants by finite differences in the DFT code, 26 runs (111 to 118 atoms): 182 to 1,773 s each on 16 vCPUs (AMD EPYC, Intel Xeon).", "r²SCAN+rVV10 force constants by finite differences in the DFT code, 2 runs (2 to 7 atoms): 112 to 205 s each on 8 vCPUs (AMD EPYC, Intel Xeon).", "r²SCAN+rVV10 search for saddles and their ends in the DFT code, with the learned potential PET-MAD choosing the steps, 5 runs (118 atoms): 650 to 2,213 s each on 16 vCPUs (AMD EPYC, Intel Xeon)."]}